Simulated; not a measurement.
{"material": "amorphous Si₃₀Ge₁₉S₃₇Te₁₄", "family": "infrared chalcogenide glasses", "design": {"base": "S", "second": "Ge", "second_percent": 19, "third": "Si", "third_percent": 30, "fourth": "Te", "fourth_percent": 14}, "nominal_atomic_percent": {"Ge": 19.0, "S": 37.0, "Si": 30.0, "Te": 14.0}, "method": "One cell of this glass, which learned potentials quenched from the melt and DFT then relaxed. One cell's values scatter about the glass's. The melts were cooled under a load, which was chosen to bring six trial glasses near their measured densities. So fast a quench leaves more disorder than a real glass has, and the composition may really crystallise or unmix. VASP then calculated the cells in r²SCAN+rVV10 at one k-point, without spin. A learned potential proposes how the ions follow a strain or a field, and directions in which it slides are pinned. That can leave one cell's modulus a fifth too high. The moduli are Voigt's averages, an upper bound. Neighbours are counted within 0.4 Å of the sum of their covalent radii but not across four-membered rings, and their means are over the atoms. The mean bond length averages each kind of bond's median. The formation energy is from the elements' crystals and molecules, with no correction. The electrons' responses are plain r²SCAN's. The spectrum is of independent electrons on a finer mesh, with the empty bands raised by HSE06's shift. Tauc's line is fitted where α is 100,000 to 400,000 per cm. The index is at 1550 nm, from that spectrum alone. The index leaves out the defects' absorption, below the Tauc gap or under 0.25 eV in r²SCAN. A nearly gapless cell's index can be a fifth from the others'.", "check_against_measurements": {"summary": "Against measurements on chalcogenide films and glasses, this method's mean error, and its root-mean-square error in a change, were: density 3% low and 4% (32 cases, and 1 with no value); Young's modulus 14% low and 20% (32 cases); index 7% high and 11% (18 cases); dielectric constant κ 4% high and 24% (8 cases, and 2 with no value); Tauc gap 22% low and 29% (27 cases). Over amorphous materials of all sorts, they were 1% high and 2% for 50 bond lengths, and 1% high and 13% for 53 coordination numbers. Between like materials the Tauc gap did no better than predicting no change. There were too few cases to judge dielectric constant κ. No formation energy or thermal conductivity was compared.", "properties": {"density": {"bar": "met", "least_change_taken_as_resolved": "10%"}, "Young's modulus": {"bar": "missed, with an error in a change of 20%, against a bar of 13% and 44% for predicting no change", "least_change_taken_as_resolved": "22%"}, "refractive index": {"bar": "missed, with an error in a change of 11%, against a bar of 3.5% and 22% for predicting no change", "least_change_taken_as_resolved": "13%"}, "mean bond length": {"bar": "missed, with an error in a change of 2.7% among films, against a bar of 2% and 22% for predicting no change", "least_change_taken_as_resolved": "4%"}, "mean coordination number": {"bar": "missed, with an error in a change of 13% (15% among films), against a bar of 10% and 69% for predicting no change", "least_change_taken_as_resolved": "17%"}}, "failed": {"Tauc gap, between like materials": "an error in a change of 29%, against a bar of 9% and 24% for predicting no change"}}, "atoms_in_the_cell": {"Ge": 19, "S": 37, "Si": 30, "Te": 14}, "density_g_per_cm3": 3.196, "youngs_modulus_gpa": 24.079, "mean_coordination": 2.92, "mean_bond_length_angstrom": 2.343, "formation_energy_ev_per_atom": -0.233, "static_dielectric_constant": 10.189, "refractive_index": 2.736, "tauc_gap_ev": 1.358, "bulk_modulus_gpa": 16.754, "shear_modulus_gpa": 9.552, "electronic_dielectric_constant": 6.973, "hse06_gap_between_levels_at_gamma_ev": 1.274, "failures": [], "structure_from_the_learned_potential": {"cubic_cell_side_angstrom": 14.007, "positions_angstrom": {"Ge": [[8.687, 3.629, 13.039], [7.564, 8.246, 2.451], [5.502, 5.942, 10.986], [6.51, 3.764, 11.669], [5.741, 1.48, 3.783], [3.845, 3.688, 5.992], [11.284, 13.391, 3.543], [3.381, 13.001, 12.709], [0.327, 4.252, 10.2], [6.052, 2.566, 9.54], [6.657, 9.393, 10.978], [5.428, 1.186, 0.819], [9.055, 6.31, 1.436], [8.617, 12.762, 6.465], [12.39, 13.683, 7.335], [11.706, 1.168, 1.74], [9.867, 2.359, 5.86], [13.859, 3.562, 7.796], [12.913, 5.57, 13.106]], "S": [[6.712, 6.763, 4.061], [11.578, 10.347, 7.15], [2.202, 10.96, 13.165], [12.303, 7.311, 0.366], [5.591, 10.523, 0.109], [3.642, 12.024, 8.246], [7.774, 3.502, 8.449], [3.986, 5.429, 2.302], [9.83, 9.646, 9.836], [13.22, 13.877, 0.485], [4.49, 9.919, 10.851], [10.153, 3.985, 4.228], [6.555, 11.594, 3.37], [5.064, 0.094, 5.585], [1.866, 0.5, 6.505], [10.021, 0.522, 13.929], [12.562, 0.155, 11.217], [8.856, 9.463, 13.851], [13.238, 1.837, 4.755], [9.66, 0.167, 9.75], [13.08, 9.744, 10.411], [0.737, 12.61, 9.429], [9.82, 11.836, 2.761], [8.904, 6.497, 6.776], [0.868, 6.584, 2.742], [8.058, 0.798, 3.459], [3.559, 7.872, 13.726], [11.28, 11.374, 12.878], [9.055, 9.228, 4.39], [11.786, 3.997, 0.281], [1.489, 3.117, 2.764], [1.057, 10.664, 6.481], [1.617, 7.825, 11.079], [1.004, 4.582, 6.081], [6.394, 13.999, 8.887], [0.879, 7.53, 7.941], [6.348, 3.419, 5.112]], "Si": [[7.762, 10.939, 5.049], [13.026, 5.591, 3.348], [1.908, 4.985, 1.78], [2.315, 13.707, 8.46], [6.789, 0.308, 6.734], [9.127, 11.352, 12.829], [11.574, 10.756, 9.266], [6.831, 8.967, 13.309], [11.566, 13.175, 9.548], [8.014, 12.917, 2.464], [3.924, 9.825, 12.933], [8.251, 12.782, 8.928], [8.334, 11.038, 10.566], [7.582, 2.505, 6.58], [1.757, 10.987, 8.477], [3.967, 3.194, 8.488], [11.451, 5.699, 1.545], [5.321, 5.092, 0.652], [3.813, 5.436, 9.245], [13.149, 11.622, 6.343], [7.774, 7.829, 5.505], [13.926, 1.376, 6.761], [0.884, 9.009, 9.477], [1.595, 6.27, 9.563], [0.136, 3.727, 4.302], [11.746, 13.436, 13.073], [8.258, 13.146, 0.069], [5.459, 6.991, 13.23], [10.502, 5.472, 5.743], [10.572, 0.021, 5.79]], "Te": [[2.655, 1.584, 10.049], [3.175, 13.872, 1.136], [8.904, 6.293, 12.83], [1.392, 4.706, 13.3], [12.11, 5.693, 10.692], [6.505, 0.008, 12.539], [6.415, 9.57, 6.712], [7.507, 4.06, 1.548], [4.413, 3.206, 13.197], [7.249, 7.287, 9.645], [11.147, 3.898, 7.716], [13.259, 11.742, 3.859], [4.666, 6.079, 6.963], [12.158, 7.186, 5.09]]}}, "structure_relaxed_by_dft": {"cubic_cell_side_angstrom": 13.924, "positions_angstrom": {"Ge": [[8.742, 3.683, 12.853], [7.504, 8.16, 2.437], [5.4, 5.921, 10.948], [6.499, 3.764, 11.579], [5.694, 1.568, 3.693], [3.783, 3.586, 5.972], [11.209, 13.293, 3.52], [3.316, 12.862, 12.729], [0.22, 4.18, 10.11], [6.004, 2.589, 9.451], [6.597, 9.348, 10.93], [5.501, 1.104, 0.76], [9.082, 6.328, 1.427], [8.532, 12.639, 6.434], [12.331, 13.601, 7.307], [11.497, 1.276, 1.828], [9.842, 2.315, 5.798], [13.805, 3.542, 7.726], [12.907, 5.591, 12.967]], "S": [[6.702, 6.646, 4.053], [11.479, 10.303, 7.101], [2.113, 10.844, 13.17], [12.285, 7.293, 0.366], [5.524, 10.444, 0.155], [3.628, 11.913, 8.246], [7.758, 3.456, 8.369], [3.999, 5.31, 2.326], [9.716, 9.622, 9.755], [13.108, 0.169, 0.471], [4.399, 9.791, 10.841], [10.127, 3.975, 4.196], [6.473, 11.52, 3.343], [5.02, 0.135, 5.446], [1.9, 0.494, 6.506], [9.891, 0.581, 13.886], [12.44, 0.25, 11.148], [8.789, 9.458, 13.853], [13.192, 1.797, 4.712], [9.578, 0.288, 9.609], [12.982, 9.684, 10.349], [0.712, 12.513, 9.406], [9.753, 11.738, 2.716], [8.898, 6.452, 6.791], [0.908, 6.541, 2.731], [8.038, 0.808, 3.43], [3.498, 7.801, 13.775], [11.24, 11.395, 12.824], [8.964, 9.148, 4.336], [11.834, 3.971, 0.261], [1.443, 3.049, 2.626], [1.046, 10.575, 6.452], [1.567, 7.724, 11.035], [1.053, 4.551, 6.0], [6.303, 0.037, 8.754], [0.832, 7.443, 7.894], [6.371, 3.444, 5.006]], "Si": [[7.667, 10.841, 5.015], [12.978, 5.543, 3.316], [1.932, 4.952, 1.743], [2.303, 13.595, 8.456], [6.738, 0.324, 6.605], [9.09, 11.306, 12.771], [11.483, 10.719, 9.225], [6.787, 8.902, 13.253], [11.463, 13.139, 9.511], [7.954, 12.834, 2.46], [3.849, 9.734, 12.93], [8.185, 12.762, 8.888], [8.26, 11.024, 10.525], [7.56, 2.508, 6.475], [1.734, 10.89, 8.462], [3.872, 3.152, 8.473], [11.447, 5.66, 1.513], [5.328, 5.025, 0.669], [3.737, 5.401, 9.195], [13.075, 11.54, 6.3], [7.75, 7.727, 5.488], [13.88, 1.366, 6.719], [0.866, 8.911, 9.427], [1.525, 6.16, 9.518], [0.175, 3.684, 4.228], [11.647, 13.479, 13.029], [8.162, 13.074, 0.061], [5.383, 6.948, 13.205], [10.467, 5.446, 5.718], [10.498, 13.896, 5.756]], "Te": [[2.694, 1.499, 10.087], [3.284, 13.679, 1.272], [8.944, 6.361, 12.714], [1.481, 4.751, 13.147], [11.993, 5.747, 10.581], [6.448, 13.818, 12.346], [6.363, 9.451, 6.703], [7.564, 4.051, 1.495], [4.431, 3.12, 13.135], [7.164, 7.23, 9.57], [11.088, 3.812, 7.666], [13.19, 11.643, 3.813], [4.565, 6.013, 6.898], [12.119, 7.155, 5.055]]}}, "run_times": ["melt and quench on a learned NEP in LAMMPS, and an anneal on PET-MAD-S 1.6, 6 runs (100 atoms): 1,239 to 1,644 s each on 4 vCPUs (AMD EPYC, Intel Xeon).", "r²SCAN+rVV10 relaxation in VASP, 6 runs (100 atoms): 277 to 1,078 s each on 16 vCPUs (AMD EPYC, Intel Xeon).", "r²SCAN response to a field in VASP, 4 runs (100 atoms): 996 to 2,000 s each on 16 vCPUs (AMD EPYC, Intel Xeon).", "r²SCAN+rVV10 force constants in VASP, 4 runs (100 atoms): 442 to 683 s each on 16 vCPUs (AMD EPYC, Intel Xeon).", "r²SCAN+rVV10 elastic constants in VASP, 6 runs (100 atoms): 534 to 1,507 s each on 16 vCPUs (AMD EPYC, Intel Xeon).", "HSE06 levels in VASP, 4 runs (100 atoms): 109 to 172 s each on 16 vCPUs (AMD EPYC, Intel Xeon).", "r²SCAN optical spectrum in VASP, 4 runs (100 atoms): 328 to 408 s each on 16 vCPUs (AMD EPYC, Intel Xeon)."]}